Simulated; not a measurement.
{"formula": "LuCoC2", "space_group": "Amm2", "property": "optical response and colour of a metal", "method": {"name": "r²SCAN", "program": "dft", "known_error": "In our tests on 21 metals, its reflectance near 633 nm missed the measured one by 4 percentage points in the median, but by 19 to 28 in copper, TiN and AuAl₂, and in an earlier test by 38 in VN."}, "notes": ["The spectrum is that of independent particles, without local fields or spin–orbit coupling. The free electrons' damping isn't calculated, but taken as 0.1 eV. The transitions between bands are smeared by 0.1 eV, and their lifetimes, which would smooth peaks and dips, are left out.", "A reflectance is a flat surface's at normal incidence, and the colour is that of its mirror reflection in daylight. They and ε are means over polarisations. The film is free-standing and has that mean ε, and the sunlight is AM1.5G. The sphere is far smaller than the wavelength, and a value for a range is a mean over photon energy. The dip is the lowest clear local minimum from 390 to 750 nm, and its place is only rough.", "The lowest plasmon is taken as the first energy at which ε₁ rises through zero with an ε₂ under 2, or under 5 if that zero is sharp. The strongest peak of energy loss can lie far higher. Over 8 eV ε₁ often grazes zero, so the plasmon can be many eV wide, and another zero could have counted. Its energy hasn't been tested against measurement."], "caution": "The crystal's structure or ground state is in some doubt; see the notes after the results.", "values": {"unscreened_plasma_energy_of_free_electrons_eV": 2.64, "least_unscreened_plasma_energy_over_polarisations_eV": 2.07, "polarisation_of_plasmon_and_onset": "along a", "lowest_plasmon_eV": 18.16, "interband_onset_eV": null, "reflectance_percent": {"450 nm": 38, "550 nm": 35, "633 nm": 39, "650 nm": 38}, "permittivity_at_633_nm": {"ε1": 7.7, "ε2": 15}, "dip_in_reflectance": {"wavelength_nm": 500, "reflectance_percent": 34}, "interband_ε2": {"0.5 eV": 24, "0.75 eV": 15, "1 eV": 10, "1.25 eV": 13, "1.5 eV": 11, "2 eV": 14, "3 eV": 12, "5 eV": 5.6}, "colour_CIELAB": {"L*": 66, "a*": 5, "b*": -2, "C*": 5}, "sunlight_absorbed_by_an_opaque_piece_percent": 56, "daylight_through_a_10_nm_film_percent": 37, "width_of_hyperbolic_range_eV": 0.68, "absorption_of_a_small_sphere_in_water_um2_per_um3": {"400 to 700 nm": 11, "700 to 1350 nm": 9.0}, "mean_interband_ε2_from_800_to_2500_nm": 14}, "structure": {"cell": {"a": 3.435, "b": 4.442, "c": 5.911}, "sites": [["Lu", "2a", 0, 0, 0], ["Co", "2b", 0.5, 0, 0.3833], ["C", "4e", 0.5, 0.1549, 0.6928]], "relaxed_in": "r²SCAN", "starting_structure": "a calculated one from the Materials Project"}, "ground_state": {"method": "r²SCAN", "program": "dft", "energy_above_hull_meV_per_atom": 0, "magnetic_order": "none"}, "notes_on_the_results": {"notes": ["The free electrons' plasma energy is 2.64 eV (3.3 along a, 2.1 along b and 2.4 along c). The plasmon is given for light polarised along a, where the crystal conducts best. That polarisation's ε₁ first rises through zero at 1.63 eV, but with an ε₂ of 3.2 that is too damped to count as a plasmon. With such a loss a zero counts only if its width is under a fifth of its energy, and this one's width is 0.45 eV. The lowest zero that is sharp, or has little loss, is the plasmon at 18.16 eV.", "Up to 8 eV, the mean ε₂ of the transitions between bands has local peaks of 15 at 2.0 eV, 12 at 3.0 eV and 7.9 at 5.5 eV. For light polarised along a, the ε₂ of the transitions between bands is already over 1 at 0.3 eV, the lowest energy that is looked at, so no onset is given. A clear window, in which it stays under 1 just above the plasmon, is looked for only where the plasmon lies under 5 eV.", "At 633 nm, by axis, ε is 2.8 + 3.3i along a, 13 + 22i along b and 6.8 + 20i along c. Depending on the polarisation, it reflects 17% along a, 50% along b and 49% along c, a contrast of 33 points.", "Between 0.5 and 5 eV, a small sphere of it in water absorbs with its most prominent peak at 4.84 eV, where its cross-section for each volume is 48 μm² per μm³ and ε is 1.0 + 6.4i for the polarisation that absorbs most. The sphere's plasmon needs ε₁ near −3.5 and a small ε₂.", "From 0.74 eV to 1.42 eV the crystal is hyperbolic: ε₁ is negative for one polarisation and positive for another, and in both larger in size than ε₂. The loss matters least at 1.20 eV, where ε is −9.9 + 6.5i along a, 22 + 14i along b and 16 + 17i along c. Its lower end is set by the negative ε₁, and just beyond it ε is −32 + 32i along a. Its upper end is set by the negative ε₁, and just beyond it ε is −3.6 + 3.6i along a.", "The remaining notes are on the crystal's structure and ground state.", "Learned potentials relaxed some other structures of this formula and put them higher, and DFT didn't calculate them, so one may still be lower."]}, "run_times": {"this_property": ["r²SCAN single point with independent-particle optics (4 atoms, 1,344 k-points, 26 empty bands): 11 min on 4 vCPUs (AMD EPYC)."]}}